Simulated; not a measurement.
{"formula": "CaNiIn", "space_group": "Pnma", "property": "orbital make-up of the electronic states", "method": {"name": "r²SCAN, with Löwdin's projections of the states", "program": "our DFT code", "known_error": "In our tests on 61 crystals, our DFT code and VASP agreed within 0.05 eV on a centre and 1 point on a share nine times in ten, but another choice of orbitals often changes a share by 10 to 60% of itself, and typically moves a centre by 0.1 eV, or by 0.3 for an early metal's d and 0.7 for a metal's p."}, "notes": ["Our DFT code projects the states on free atoms' orbitals, made orthogonal by Löwdin's method, and our own script averages over energy, so counts and shares are approximate.", "A shell's centre is the mean energy of the middle 80% of its filled states, over all its element's atoms, and its marks are the means around their 10% and 90% points. Its count includes its share of the bonds, so a formally empty shell has one too.", "Energies are from the Fermi level, and states are counted down to −12 eV, or −17 for In 5s and In 5p. A shell may have gaps between its marks, so its centre is a mean and needn't be a level. Weight in a distant band can pull a mark far out, and the centre too.", "Densities of states are of both spins, and are converged to about 5%, except beside narrow peaks and in dips. Those at the Fermi level are averaged over about 0.1 eV, so beside a steep edge they take in its tail.", "The rest of the states lies in shells that aren't named, such as most elements' outer s, or in no orbital, as between the atoms. Most metals' empty p shells aren't projected on, so their neighbours' counts and shares take in part of that weight.", "The empty d shell of Ca is projected on for the shares, and not for the counts.", "The d shell of Ca is wide enough to take in part of the neighbours' states, so its weight at the Fermi level can be too high.", "These states are calculated without spin–orbit coupling, which would split In 5p."], "values": {"filled_shells": {"Ni 3d": {"electrons_per_atom": 9.0, "centre_eV": -1.37, "lower_mark_eV": -2.1, "upper_mark_eV": -0.8}, "In 5s": {"electrons_per_atom": 1.4, "centre_eV": -5.66, "lower_mark_eV": -7.7, "upper_mark_eV": -2.1}, "In 5p": {"electrons_per_atom": 2.7, "centre_eV": -2.32, "lower_mark_eV": -5.1, "upper_mark_eV": -0.4}}, "states_at_the_fermi_level_per_eV_per_atom": 0.55, "mean_states_per_eV_per_atom_in_ranges_from_the_fermi_level": {"−1.5 to 0 eV": 1.69, "−0.3 to 0 eV": 0.61, "0 to 0.3 eV": 0.55, "0 to 1.5 eV": 0.49}, "shares_at_the_fermi_level_percent": {"In 5p": 35, "Ni 3d": 34, "Ca 3d": 18, "In 5s": 3, "the rest": 10}, "states_at_the_fermi_level_per_eV_per_atom_of_its_element": {"Ca 3d": 0.3, "Ni 3d": 0.56, "In 5s": 0.051, "In 5p": 0.58}}, "structure": {"cell": {"a": 7.183, "b": 4.304, "c": 8.096}, "sites": [["Ca", "4c", 0.0278, 0.25, 0.1773], ["Ni", "4c", 0.281, 0.25, 0.8748], ["In", "4c", 0.1501, 0.25, 0.5634]], "relaxed_in": "r²SCAN", "starting_structure": "a calculated one from the Alexandria database"}, "ground_state": {"method": "r²SCAN", "program": "our DFT code", "energy_above_hull_meV_per_atom": 47, "magnetic_order": "none"}, "notes_on_the_results": {"notes": ["Within 1.5 eV of the Fermi level the density of states, per eV and atom and averaged over about 0.1 eV, is highest (5.68) at −1.25 eV. It stays above half of that from −1.43 to −1.12 eV. Within 1.5 eV of the Fermi level it is lowest (0.43) at +1.20 eV."]}, "run_times": {"this_property": ["Our DFT code, r²SCAN single point with density of states, 2 runs (12 atoms, 200 k-points, 1,080-point k-mesh for the density of states): 33 to 52 s each on 16 vCPUs.", "Of these, the runs added for the analysis of the shells (methods run: r²SCAN) used 14 vCPU-minutes.", "Of these, the runs added for the analysis of the Fermi level (methods run: r²SCAN) used 8.8 vCPU-minutes.", "A calculation may also rest on runs that weren't added for it."]}}